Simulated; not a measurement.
{"formula": "La4MgMo2O12", "space_group": "P-1", "property": "magnetic ordering temperature, exchange couplings and magnons", "method": {"name": "r²SCAN+U (U = 2.7 eV on Mo) fit to collinear orders' energies, with a classical Monte Carlo", "program": "The DFT code and UppASD 6.0.2", "known_error": "On oxides and fluorides with a U it was mostly too low, and came within a quarter of the measured ordering temperature for 7 of 9 in our first test but only 1 of 11 in a second, where it gave 0.1 to 2 times the measured one, and it was far too high for a ferromagnetic iodide."}, "notes": ["The couplings are from the energies of collinear orders, with the relaxed crystal held. 23 runs were made, in cells of up to 38 atoms. The k-meshes have 16 to 36 points.", "The magnons are from linear spin-wave theory without anisotropy.", "The Curie–Weiss temperature is much rougher than an ordering temperature, and can have the wrong sign where couplings compete.", "A coupling's neighbours are the number of such pairs that an atom of its first site has, on average.", "With the same couplings, quantum spins S would have mean-field and Curie–Weiss temperatures (S + 1)/S times as large as these classical ones.", "With a U the couplings and magnons may still be too strong. Classical spins order too low, which can hide that in the temperature.", "An element's sites are numbered as they come in the structure.", "The remaining notes are on the crystal's structure and ground state.", "The gap in r²SCAN+U may be too narrow, but a U on Mo or W can also open a gap in a crystal that is really a metal.", "r²SCAN+U can choose the wrong magnetic order, or give one to a crystal that really has none.", "A U can give moments to a compound with one d electron that really has none, as it does the metal SrVO₃, and VO₂, whose ions really pair."], "structure": {"cell": {"a": 5.608, "b": 5.841, "c": 7.922, "alpha": 91.18, "beta": 91.96, "gamma": 90.88}, "sites": [["La", "2i", 0.0351, 0.5611, 0.2553], ["La", "2i", 0.4932, 0.0668, 0.263], ["Mg", "1a", 0, 0, 0], ["Mo", "1b", 0, 0, 0.5], ["Mo", "1e", 0.5, 0.5, 0], ["O", "2i", 0.0932, 0.0316, 0.7499], ["O", "2i", 0.1627, 0.277, 0.455], ["O", "2i", 0.215, 0.297, 0.0561], ["O", "2i", 0.294, 0.8288, 0.4511], ["O", "2i", 0.3021, 0.7843, 0.0582], ["O", "2i", 0.3904, 0.5226, 0.7755]], "relaxed_in": "r²SCAN+U (U = 2.7 eV on Mo)", "starting_structure": "a calculated one from the Materials Project"}, "values": {"neel_temperature_K": 6.9, "mean_field_temperature_K": 12, "curie_weiss_temperature_K": -5.8, "model_keeps_the_order": true, "magnon_bandwidth_meV": 7.7, "fastest_magnon_speed_km_per_s": 1.6, "slowest_magnon_speed_km_per_s": 0.69, "mean_spins_with_what_they_induce_μB": {"Mo1": 1.0, "Mo2": 1.0}, "chief_couplings": [{"pair": "Mo1–Mo2", "distance_Å": 5.53, "neighbours": 2, "spins": "parallel", "J_meV": 0.16}, {"pair": "Mo1–Mo2", "distance_Å": 5.66, "neighbours": 2, "spins": "opposed", "J_meV": -0.17}, {"pair": "Mo1–Mo2", "distance_Å": 5.71, "neighbours": 2, "spins": "opposed", "J_meV": -0.21}, {"pair": "Mo1–Mo2", "distance_Å": 5.75, "neighbours": 2, "spins": "parallel", "J_meV": 0.04}, {"pair": "Mo1–Mo1", "distance_Å": 5.61, "neighbours": 2, "spins": "opposed", "J_meV": 0.13}, {"pair": "Mo1–Mo1", "distance_Å": 5.84, "neighbours": 2, "spins": "opposed", "J_meV": 0.02}, {"pair": "Mo1–Mo1", "distance_Å": 7.92, "neighbours": 2, "spins": "parallel", "J_meV": 0.02}, {"pair": "Mo2–Mo2", "distance_Å": 5.61, "neighbours": 2, "spins": "opposed", "J_meV": -0.15}, {"pair": "Mo2–Mo2", "distance_Å": 5.84, "neighbours": 2, "spins": "opposed", "J_meV": -1.15}]}, "ground_state": {"method": "r²SCAN+U", "program": "dft", "energy_above_hull_meV_per_atom": 46, "magnetic_order": "antiferromagnetic"}, "notes_on_the_results": {"notes": ["They are fitted to E = −Σ J e·e over pairs of unit vectors, so a positive J favours parallel spins. There are 12 couplings, out to 8.0 Å, which take in those of longer bonds. Of the couplings, 3 are too small to tell from none, and taken as none. The fit misses the energies by 0.01 meV per spin, where those energies span 1.9 meV per spin.", "All of one atom's couplings add up to: Mo1 +0.90, Mo2 +3.78 meV. In such a sum each counts as positive where it favours this order. In the model, parallel spins lie 1.9 meV per spin above this order, with the structure held.", "In the model this order is stable against every small turn, so no spiral, canting or other order lies lower."]}, "run_times": {"this_property": ["r²SCAN+U single point, 23 runs (spin-polarised): from 9 s (19 atoms, 36 k-points) to 52 s (38 atoms, 16 k-points) on 16 vCPUs, summing to 9.3 min.", "UppASD, classical Heisenberg Monte Carlo temperature scan with the model's ground state and spin waves (4 spins and 26 couplings per cell, supercells of some thousands of spins): 38 s on 16 vCPUs (AMD EPYC).", "Together these used 2.7 vCPU-hours."]}}